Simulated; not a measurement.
{"formula": "YCoNi", "space_group": "P-6m2", "property": "magnetic ground state among collinear orders", "method": {"name": "r²SCAN", "program": "dft", "known_error": "On metals of V to Ni other than oxides and halides in our tests, it told rightly whether a magnet has a net moment or is an antiferromagnet in 82 of 96, made strong magnets' net moments 14% too large on average, and gave moments to 13 of 22 that have no magnetic order. Its competing phases and elements may have used any of our builds. Put on one zero, their energies agreed within 0.13 meV per atom in nine of ten, but about one magnetic run in fifty ended in another state."}, "notes": ["The moments are spins alone, and a site's is that within a sphere whose radius is about 0.4 of its atom's shortest bond.", "r²SCAN puts the magnetic metals Cr, Fe and Co too low in energy beside many of their compounds, so one that has been made can seem unstable, most of all where that element is among its competing phases.", "Plain r²SCAN's moments in the antiferromagnetic metals that we tested were about right where the measured ones are large, but 1 to 2 μB too high where those are about 2 μB or less. Plain r²SCAN also gives moments, small or large, to many metals that have no magnetic order."], "caution": "Some of these results are doubtful; see the notes after them.", "values": {"magnetic_order": "antiferromagnetic", "kind_of_order_is_decided_in_this_method": true, "net_moment_μB_per_formula_unit": 0.0, "site_moments_μB": {"Co": [1.39, -1.39], "Ni": [0.17, -0.17]}, "list_of_orders": [{"order": "the ground state's order (spins opposed in 1/3 of the Co–Ni pairs at 2.28 Å and none of the Co–Co pairs at 3.81 Å)", "energy_meV_per_magnetic_atom": -57}, {"order": "spins opposed in none of the Co–Ni pairs at 2.28 Å and all of the Co–Co pairs at 3.81 Å (0.7 μB on Ni)", "energy_meV_per_magnetic_atom": -30}, {"order": "parallel spins (0.6 μB on Ni)", "energy_meV_per_magnetic_atom": 0}]}, "structure": {"cell": {"a": 3.95, "c": 3.814}, "sites": [["Y", "1a", 0, 0, 0], ["Co", "1d", "1/3", "2/3", 0.5], ["Ni", "1f", "2/3", "1/3", 0.5]], "relaxed_in": "r²SCAN", "starting_structure": "a calculated one from the Alexandria database"}, "ground_state": {"method": "r²SCAN", "program": "dft", "energy_above_hull_meV_per_atom": 121}, "notes_on_the_results": {"notes": ["By their coarse meshes of k-points, the list's energies can be several meV off.", "Another structure of this formula, one from the Materials Project in space group Imma, lies 61 meV per atom below the crystal.", "Spins are parallel out to 3.81 Å, and opposed in 2/3 of the Co–Co pairs at 3.95 Å and in 2/3 at 5.49 Å. The spins form alternating (100) layers, 3.4 Å apart.", "This is the lowest state found from 18 collinear starts. The list's distances and energies, per Co, are from rougher runs with fewer k-points, on one structure close to the final one. With the two compared states relaxed and with the full k-points, this state lies 28 meV per Co below parallel spins. The list leaves out further states, from +32 up.", "By our own fit to the orders' energies, the couplings compete. So a non-collinear order, which this search leaves out, may be lower.", "In its magnetic order, a distortion strains the crystal by up to 0.4% and shifts atoms by up to 0.01 Å, which is averaged out in the structure that is given."]}}